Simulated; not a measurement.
{"formula": "PbSnTe2", "space_group": "R3m", "property": "lattice thermal conductivity", "of": {"temperature_K": 600}, "method": {"name": "the phonons' Boltzmann equation with three-phonon, four-phonon and isotope scattering, and wave-like tunnelling between branches, on forces from r²SCAN+rVV10", "program": "The DFT code, phono3py 4.13 and FourPhonon 1.3, with our own scripts for the force constants", "known_error": "In our tests near 300 K, some in PBEsol, crystals that were too anharmonic for this method or had imaginary modes came out at 0.3 to 4 times the measured value."}, "notes": ["Pb and Sn are ordered here on sites with like surroundings, over which a real sample may mix them at random. The conductivity is the ordered model's. Scattering by disorder is left out, so the disordered alloy's may be several times lower, above all where it mixes unlike masses.", "Wavevectors q are in the reciprocal axes of the conventional cell.", "The vibrations are calculated without spin–orbit coupling, which can shift them with such heavy atoms.", "The remaining notes are on the crystal's structure and ground state.", "Without spin–orbit coupling, the gap in r²SCAN+rVV10 of a compound of Pb, Bi or Po can be far wider than the real one, as it is in PbTe and Bi₂Te₃.", "With spin–orbit coupling a gap in r²SCAN+rVV10 is usually too narrow, so it needn't be nearer the real one than the gap without."], "caution": "Some of these results are doubtful; see the notes after them.", "structure": {"cell": {"a": 4.42, "c": 24.235}, "sites": [["Pb", "3a", 0, 0, 0], ["Sn", "3a", 0, 0, 0.172], ["Te", "3a", 0, 0, 0.5937], ["Te", "3a", 0, 0, 0.7713]], "relaxed_in": "r²SCAN+rVV10", "starting_structure": "a calculated one from the Alexandria database"}, "values": {"conductivity_W_per_m_K": null}, "ground_state": {"method": "r²SCAN+rVV10", "program": "dft", "energy_above_hull_meV_per_atom": 58, "magnetic_order": "none"}, "notes_on_the_results": {"notes": ["The conductivity isn't settled, since in displacements as large as thermal motion's at 600 K the cubic forces are 34.8% of the harmonic ones, and we trust force constants of the lattice at rest only up to 30%. Its phonons' widths are on average 6.7% of their frequencies. The fitted force constants give no imaginary phonon.", "Much of the heat would pass by tunnelling between modes, which this method overestimates in a crystal of weakly bound layers, chains or molecules. The solution itself came to 0.48 W/(m K), as a mean over directions. That and the figures below may be far off, and count as no values. In our tests, crystals that were too anharmonic mostly came out at 0.4 to 0.9 times their measured conductivities, but CuI at 4 times. The force constants were fitted to the forces in 150 randomly displaced supercells, with Born charges found by perturbation theory with r²SCAN.", "By direction, the solution came to 0.54 W/(m K) in the plane of a and b, and 0.37 along c. The lowest isn't settled, since much of it is tunnelling between modes, which this method overestimates across weakly bound layers or chains.", "The heat capacity is 1.21 MJ/(m³ K). In displacements as large as classical thermal motion's, the cubic forces are 35% of the harmonic ones. The strongest bonds set that figure, which says little of a loosely held atom. Over all the modes, most of which carry little heat, the phonons' widths are on average 6.7% of their frequencies, and would be 4.2% without four-phonon scattering. Four-phonon collisions make 22% of the scattering of those that carry the heat.", "Half of the heat is carried by phonons below 28 cm⁻¹, and nine tenths below 65, in a spectrum that reaches 145. Half is carried by free paths of over 5.0 nm, in modes that hold 2.3% of the heat capacity. Half is carried by phonons that are faster than 1.2 km/s, and half by those that live longer than 4.2 ps. These medians follow whichever modes still carry the heat, so more scattering can raise them.", "By frequency, in steps of 20 cm⁻¹ from zero, the shares of the heat are 34, 41, 14, 3, 2 and 4%, with 3% above 120. By branch, counted from the lowest at each wavevector, the first 6 carry 28, 28, 26, 3, 4 and 2%, and the other 6 together 9%.", "These are the 8 modes with the largest shares of the heat on this mesh of 3,969 wavevectors, each with its number of equivalent wavevectors, its frequency, speed and lifetime, and their joint share: branch 3 at q = (1/21, 0, 0), ×6, 12 cm⁻¹, 2.8 km/s, 29 ps, 4.7%; branch 2 at q = (1/21, 0, 0), ×6, 6 cm⁻¹, 1.5 km/s, 54 ps, 2.6%; branch 3 at q = (0, 0, 1/3), ×2, 13 cm⁻¹, 2.8 km/s, 29 ps, 1.9%; branch 1 at q = (1/21, 0, 1/3), ×6, 8 cm⁻¹, 1.6 km/s, 40 ps, 1.9%; branch 3 at q = (1/21, 0, 1/3), ×6, 16 cm⁻¹, 2.5 km/s, 13 ps, 1.7%; branch 2 at q = (0, 1/21, 1/3), ×6, 9 cm⁻¹, 1.5 km/s, 36 ps, 1.6%; branch 3 at q = (1/21, 1/21, 0), ×6, 19 cm⁻¹, 2.5 km/s, 14 ps, 1.5%; branch 3 at q = (0, 1/21, 1/3), ×6, 18 cm⁻¹, 2.7 km/s, 7.7 ps, 1.1%. The modes nearest Γ also stand for the longer waves that the mesh misses, so their shares, and those of the lowest frequencies, depend on the mesh. The four-phonon rates are sampled at random, so the lifetime and share of a mode that is scattered mostly that way can be far off.", "It would be 26% higher without four-phonon scattering, the same with one isotope of each element, and 2% lower by relaxation times, which treat every collision as resisting the flow. Tunnelling between modes gives 21% of it, or 0.10 W/(m K), which is left out of the shares of the heat above. Tunnelling isn't calculated again for any figure in grains, with one isotope or without four-phonon scattering. Our own correction for the longest sound waves, which phono3py's mesh samples poorly, gives 6% of the conductivity. In grains of 100 nm, whose walls scatter every phonon, it is 0.43 W/(m K), or 90% as much.", "At 600 K its phonons are strongly damped. Heat then also shifts their frequencies, which is left out, and can change the value by a third or more.", "A separate calculation of its harmonic spectrum, by frozen waves, found no imaginary mode at its own wavevectors.", "The remaining notes are on the crystal's structure and ground state.", "Another structure of this formula, one from the Materials Project in space group R-3m, lies 53 meV per atom below the crystal."]}, "run_times": {"this_property": ["Drawing of randomly displaced supercells: 1 s on 4 vCPUs (Intel Xeon).", "r²SCAN+rVV10 single point, 154 runs: from 6 s (16 atoms, 3×3×3 k-mesh) to 49 s (32 atoms, 48 k-points) on 16 vCPUs, summing to 41 min.", "r²SCAN DFPT permittivity and Born charges with their ground state (4 atoms, 196 k-points, 784-point k-mesh for the density and further k-points of its own for the field's response): 97 s on 4 vCPUs (AMD EPYC).", "phono3py and FourPhonon, phonon Boltzmann transport with three-phonon scattering and randomly sampled four-phonon processes, after a fit of force constants to given forces (4 atoms, 3,969 three-phonon q-points): 4.0 min on 16 vCPUs (Intel Xeon).", "Together these used 12 vCPU-hours."]}}